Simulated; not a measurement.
{"formula": "CaCoC2", "space_group": "Cc", "property": "Bader charges", "method": {"name": "r²SCAN, with Bader's analysis of the density", "program": "our DFT code", "known_error": "In our tests on over 100 crystals, our DFT code's and VASP's mean charges of an element differed by 0.01 e in the median, and by about 0.3 e at most, in perchlorates, where our DFT code's match a calculation with all the electrons."}, "notes": ["A Bader charge is not an oxidation state: in a salt it's usually smaller, and in an alloy it also counts how the atoms share the space.", "Our own script averages the atoms' charges, and gives any maximum of the density on a bond between two like atoms of a non-metal or metalloid to those atoms.", "Electrons between the atoms, as in an electride, count as an atom's unless the density has a maximum there.", "The remaining notes are on the crystal's structure and ground state.", "r²SCAN puts the magnetic metals Cr, Fe and Co too low in energy beside many of their compounds, so one that has been made can seem unstable, most of all where that element is among its competing phases.", "r²SCAN can give a metal moments that are too large, or that the real one lacks, and can choose the wrong order."], "caution": "The crystal's structure or ground state is in some doubt; see the notes after the results.", "structure": {"cell": {"a": 5.354, "b": 5.253, "c": 7.259, "beta": 101.52}, "sites": [["Ca", "4a", 0, 0.0698, 0], ["Co", "4a", 0.0469, 0.4401, 0.6942], ["C", "4a", 0.3165, 0.1861, 0.7747], ["C", "4a", 0.462, 0.0778, 0.9284]], "relaxed_in": "r²SCAN", "starting_structure": "a calculated one from the Alexandria database"}, "values": {"mean_charges_e": {"Ca": 1.45, "Co": 0.33, "C": -0.89}, "mean_basin_volumes_Å3": {"Ca": 12.1, "Co": 13.7, "C": 12.1}}, "ground_state": {"method": "r²SCAN", "program": "our DFT code", "energy_above_hull_meV_per_atom": 62, "magnetic_order": "ferromagnetic"}, "notes_on_the_results": {"notes": ["The remaining notes are on the crystal's structure and ground state.", "Another structure of this formula, one from OQMD in space group Amm2, lies 5 meV per atom below the crystal."]}, "run_times": {"this_property": ["Our DFT code, r²SCAN single point with Bader charges (8 atoms, 864 k-points, spin-polarised): 84 s on 16 vCPUs (Intel Xeon)."]}}